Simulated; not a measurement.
{"material": "amorphous Ta₀.₈La₀.₂O₂.₃ on GaN", "family": "amorphous insulators on GaN and silicon carbide", "design": {"channel": "GaN", "host": "Ta", "guest": "La", "share": 0.2, "nitrogen": 0}, "what": "one cell of amorphous Ta₀.₈La₀.₂O₂.₃", "formula": "La6Ta24O69", "method": "Quenched from the melt with the learned potential PET-MAD, which also gave the vibrations, and relaxed with its cell in r²SCAN (our DFT code). The gap with vibrations is from one snapshot, so its difference from the gap at rest is noisy. A gap is at Γ. It passes over one filled level for every 20 anions, and up to as many empty ones that are spread over fewer than ten atoms. The optical permittivity is from r²SCAN in VASP.", "check_against_measurements": {"summary": "Barriers for holes were compared with 18 photoemission values from three groups, mostly of simple oxides on GaN. A change of insulator within one group's values was 0.63 eV off, against 1.03 eV for predicting no change, but among the metal oxides alone it was hardly better than predicting no change. Barriers for electrons failed the same check (1.6 eV off, no better than no change), and oxynitrides, the interface's own dipole and the other properties are unchecked.", "properties": {"barrier for holes": {"bar": "missed, with an error in a change of 0.63 eV, where 0.5 was allowed and predicting no change gives 1.03", "least_change_taken_as_resolved": "0.65 eV"}}, "failed": {"barrier for electrons": "an error in a change of 1.63 eV, against a bar of 0.50 and 1.60 for predicting no change"}}, "known_limit": "Against 12 measured cases on GaN and SiC, ten of this method's conduction edges were within about 0.8 eV, as often high as low. MgO's was about 3 eV too low, and that of an oxide of Al and Ti 1.5 eV too high. So a change in the barrier for electrons between insulators was no better than predicting none.", "caveats": ["By our own rule, a cell is partly crystallised if its cations' strongest Bragg peak is over half a perfect crystal's. Glassy ones have 0.15 to 0.4 of it, and some lie between.", "The hybrid's gaps of these glasses can miss those of real films by about 2 eV either way. Silica's is 9.9 eV against a measured 8.9 (Afanas'ev and Stesmans, 2000), and MgO's barriers on GaN are 2.3 eV for holes and 0.1 for electrons, against a measured 1.2 and 2.8 (Supardan and colleagues, 2019)."], "quench_ps": 14.4, "partly_crystallised": false, "density_g_cm3": 6.895, "optical_permittivity_zz": 3.921, "gap_ev": {"r2scan": 4.017, "hse06": 5.087, "dielectric_dependent_pbe0": 5.903, "dielectric_dependent_pbe0_with_vibrations": 5.783}, "cations": {"La": {"anions_around": 7.0, "median_bond_angstrom": 2.512}, "Ta": {"anions_around": 5.542, "median_bond_angstrom": 1.942}}, "largest_force_left_ev_angstrom": 0.042, "structure_from_learned_potential": {"lattice_angstrom": [[11.553, 0.0, 0.0], [0.0, 11.553, 0.0], [0.0, 0.0, 11.553]], "sites_fractional": [["La", 0.8043, 0.9903, 0.9482], ["Ta", 0.5219, 0.2864, 0.2729], ["La", 0.6875, 0.8758, 0.2632], ["Ta", 0.4815, 0.8607, 0.9289], ["Ta", 0.218, 0.0743, 0.568], ["O", 0.8361, 0.4425, 0.9667], ["O", 0.67, 0.0956, 0.8341], ["Ta", 0.8773, 0.356, 0.4625], ["O", 0.4392, 0.1648, 0.2183], ["O", 0.4119, 0.9931, 0.8611], ["O", 0.7475, 0.639, 0.91], ["O", 0.8592, 0.2143, 0.5483], ["O", 0.9761, 0.3456, 0.1457], ["Ta", 0.8517, 0.6597, 0.0489], ["O", 0.1279, 0.7603, 0.0619], ["O", 0.6206, 0.5553, 0.3411], ["O", 0.178, 0.4345, 0.7044], ["O", 0.3493, 0.4276, 0.8807], ["O", 0.3945, 0.7413, 0.0166], ["O", 0.1208, 0.3955, 0.9881], ["O", 0.6703, 0.2734, 0.2061], ["O", 0.8389, 0.8724, 0.7601], ["La", 0.6817, 0.7263, 0.7327], ["O", 0.5204, 0.2941, 0.4324], ["Ta", 0.1024, 0.3731, 0.2393], ["O", 0.3885, 0.5442, 0.6724], ["Ta", 0.6619, 0.4995, 0.9591], ["Ta", 0.1237, 0.7265, 0.8964], ["O", 0.4, 0.6482, 0.237], ["O", 0.9404, 0.6275, 0.1873], ["O", 0.0594, 0.9765, 0.2082], ["O", 0.9008, 0.5318, 0.3948], ["O", 0.6089, 0.6341, 0.5584], ["O", 0.2119, 0.0584, 0.0108], ["O", 0.4939, 0.9222, 0.0862], ["Ta", 0.6648, 0.2484, 0.803], ["Ta", 0.2556, 0.0375, 0.8442], ["O", 0.3337, 0.0929, 0.6817], ["O", 0.0241, 0.3073, 0.8212], ["O", 0.0587, 0.3567, 0.3973], ["Ta", 0.5487, 0.5786, 0.1979], ["O", 0.9396, 0.0776, 0.7436], ["O", 0.4608, 0.7405, 0.8067], ["O", 0.4495, 0.8816, 0.3271], ["Ta", 0.4077, 0.5776, 0.8189], ["Ta", 0.9511, 0.332, 0.9773], ["Ta", 0.1419, 0.4384, 0.5426], ["O", 0.5751, 0.5374, 0.819], ["Ta", 0.1229, 0.9243, 0.0623], ["O", 0.2688, 0.8918, 0.1773], ["O", 0.2557, 0.912, 0.5207], ["Ta", 0.7594, 0.1468, 0.2698], ["O", 0.5206, 0.5268, 0.0374], ["O", 0.0014, 0.9333, 0.9569], ["O", 0.1452, 0.9955, 0.7221], ["O", 0.46, 0.4292, 0.2382], ["O", 0.1085, 0.1971, 0.6093], ["Ta", 0.0057, 0.9489, 0.3724], ["Ta", 0.9564, 0.2282, 0.6844], ["O", 0.5147, 0.9091, 0.5696], ["O", 0.1374, 0.5328, 0.2514], ["O", 0.98, 0.9183, 0.542], ["O", 0.5614, 0.2646, 0.6834], ["O", 0.0626, 0.7797, 0.752], ["O", 0.2142, 0.2697, 0.2106], ["La", 0.4624, 0.5029, 0.4854], ["O", 0.7173, 0.5633, 0.1147], ["Ta", 0.4054, 0.8014, 0.1693], ["O", 0.0352, 0.7855, 0.3508], ["O", 0.3298, 0.1266, 0.4608], ["O", 0.8618, 0.0084, 0.3417], ["O", 0.8644, 0.2604, 0.3286], ["O", 0.7531, 0.045, 0.1458], ["O", 0.8143, 0.8077, 0.0851], ["O", 0.9791, 0.6533, 0.9411], ["O", 0.1095, 0.5821, 0.4789], ["O", 0.7695, 0.7448, 0.3805], ["O", 0.5799, 0.7404, 0.1748], ["Ta", 0.7468, 0.6125, 0.4741], ["La", 0.5148, 0.1252, 0.5534], ["La", 0.2704, 0.0833, 0.2611], ["O", 0.238, 0.206, 0.849], ["O", 0.3831, 0.6902, 0.4851], ["O", 0.7414, 0.4299, 0.4979], ["O", 0.8857, 0.191, 0.9839], ["O", 0.6455, 0.0918, 0.3648], ["O", 0.2797, 0.4004, 0.4797], ["O", 0.6362, 0.8611, 0.8985], ["Ta", 0.3995, 0.8442, 0.4803], ["Ta", 0.9816, 0.9144, 0.7031], ["O", 0.6312, 0.3368, 0.9361], ["Ta", 0.0213, 0.6242, 0.3304], ["O", 0.9789, 0.3891, 0.5957], ["Ta", 0.2038, 0.3629, 0.8522], ["O", 0.2403, 0.625, 0.8597], ["O", 0.8253, 0.659, 0.6033], ["O", 0.1148, 0.0609, 0.4138], ["O", 0.2165, 0.8749, 0.9008], ["O", 0.8118, 0.2912, 0.7557]]}, "structure_after_r2scan": {"lattice_angstrom": [[11.72, 0.056, 0.158], [0.056, 11.613, 0.068], [0.158, 0.068, 11.116]], "sites_fractional": [["La", 0.7969, 0.9921, 0.9472], ["Ta", 0.5257, 0.2848, 0.2579], ["La", 0.6739, 0.8695, 0.2681], ["Ta", 0.4719, 0.863, 0.9306], ["Ta", 0.2158, 0.074, 0.5605], ["O", 0.8375, 0.4489, 0.9758], ["O", 0.672, 0.1031, 0.8241], ["Ta", 0.8886, 0.3563, 0.4534], ["O", 0.4511, 0.1611, 0.2025], ["O", 0.4137, 0.9973, 0.8552], ["O", 0.7592, 0.6389, 0.8955], ["O", 0.8685, 0.2162, 0.5527], ["O", 0.9738, 0.3244, 0.1553], ["Ta", 0.8548, 0.655, 0.042], ["O", 0.1178, 0.7624, 0.0647], ["O", 0.6093, 0.5477, 0.3387], ["O", 0.1808, 0.4297, 0.7054], ["O", 0.3416, 0.4294, 0.9078], ["O", 0.3819, 0.7405, 0.0209], ["O", 0.1174, 0.4005, 0.0119], ["O", 0.6785, 0.2635, 0.2077], ["O", 0.8408, 0.8726, 0.7649], ["La", 0.6759, 0.7356, 0.7265], ["O", 0.5118, 0.2944, 0.423], ["Ta", 0.1149, 0.3827, 0.2023], ["O", 0.3989, 0.5271, 0.699], ["Ta", 0.6668, 0.5065, 0.9459], ["Ta", 0.1293, 0.7263, 0.894], ["O", 0.3937, 0.6406, 0.2459], ["O", 0.9381, 0.6162, 0.1822], ["O", 0.0401, 0.9784, 0.2007], ["O", 0.9063, 0.5323, 0.3953], ["O", 0.6101, 0.6326, 0.5571], ["O", 0.2074, 0.0599, 0.0171], ["O", 0.4669, 0.9245, 0.0923], ["Ta", 0.6712, 0.257, 0.798], ["Ta", 0.2587, 0.0444, 0.8434], ["O", 0.3295, 0.1023, 0.6795], ["O", 0.0296, 0.3056, 0.8352], ["O", 0.0618, 0.3691, 0.3786], ["Ta", 0.5426, 0.5788, 0.1934], ["O", 0.9375, 0.0838, 0.7534], ["O", 0.4612, 0.7383, 0.8099], ["O", 0.439, 0.8745, 0.3367], ["Ta", 0.4168, 0.5766, 0.8475], ["Ta", 0.9402, 0.3273, 0.9867], ["Ta", 0.1437, 0.4346, 0.534], ["O", 0.5895, 0.5423, 0.8018], ["Ta", 0.1139, 0.9248, 0.0589], ["O", 0.2513, 0.8854, 0.1868], ["O", 0.2569, 0.9093, 0.5408], ["Ta", 0.7599, 0.1361, 0.2804], ["O", 0.5171, 0.5537, 0.0094], ["O", 0.0042, 0.9343, 0.9356], ["O", 0.1451, 0.0084, 0.7286], ["O", 0.4712, 0.4226, 0.197], ["O", 0.1104, 0.2009, 0.6025], ["Ta", 0.004, 0.9454, 0.3755], ["Ta", 0.9615, 0.232, 0.6879], ["O", 0.5175, 0.9055, 0.5803], ["O", 0.1433, 0.5419, 0.2356], ["O", 0.9879, 0.9265, 0.5525], ["O", 0.5725, 0.2775, 0.6735], ["O", 0.0741, 0.7839, 0.7459], ["O", 0.2267, 0.2774, 0.2069], ["La", 0.4658, 0.4954, 0.5058], ["O", 0.7052, 0.5689, 0.109], ["Ta", 0.3885, 0.796, 0.1795], ["O", 0.0295, 0.7837, 0.3492], ["O", 0.3323, 0.119, 0.4507], ["O", 0.859, 0.0023, 0.3549], ["O", 0.8661, 0.2481, 0.3311], ["O", 0.7468, 0.0334, 0.1535], ["O", 0.8155, 0.8022, 0.0773], ["O", 0.9868, 0.6501, 0.9338], ["O", 0.114, 0.5816, 0.4751], ["O", 0.7662, 0.7317, 0.3652], ["O", 0.5647, 0.7433, 0.1721], ["Ta", 0.7482, 0.6046, 0.4712], ["La", 0.5099, 0.1268, 0.5581], ["La", 0.2796, 0.0845, 0.2414], ["O", 0.2448, 0.2141, 0.8588], ["O", 0.3844, 0.6861, 0.5092], ["O", 0.7492, 0.4265, 0.4912], ["O", 0.8653, 0.1932, 0.9883], ["O", 0.644, 0.0848, 0.3804], ["O", 0.2849, 0.4011, 0.4757], ["O", 0.6264, 0.8666, 0.905], ["Ta", 0.3985, 0.839, 0.4999], ["Ta", 0.9853, 0.9198, 0.7209], ["O", 0.6322, 0.3437, 0.9361], ["Ta", 0.0264, 0.6221, 0.3256], ["O", 0.9831, 0.3897, 0.5945], ["Ta", 0.2045, 0.3679, 0.8623], ["O", 0.2462, 0.6249, 0.8633], ["O", 0.8224, 0.6598, 0.5992], ["O", 0.1229, 0.0504, 0.4051], ["O", 0.2225, 0.8779, 0.902], ["O", 0.8195, 0.3042, 0.7619]]}, "run_times": ["r²SCAN and HSE06 on the channel's crystal in our DFT code (4 atoms): 11 s on 16 vCPUs (Intel Xeon).", "melt, quench and vibrations of the glass with PET-MAD, 6 runs (99 atoms): 1,501 to 2,446 s each on 4 vCPUs (AMD EPYC).", "r²SCAN relaxation of the glass in our DFT code, 6 runs (99 atoms): 170 to 598 s each on 16 vCPUs (AMD EPYC, Intel Xeon).", "levels of the glass in our DFT code, once with HSE06 and twice with dielectric-dependent PBE0, 6 runs (99 atoms): 294 to 474 s each on 16 vCPUs (AMD EPYC, Intel Xeon).", "melt and quench of the insulator on the channel with PET-MAD, 10 runs (276 atoms): 881 to 4,053 s each on 16 vCPUs (AMD EPYC, Intel Xeon).", "r²SCAN relaxation of the stack in our DFT code, 10 runs (366 atoms): 393 to 1,112 s each on 16 vCPUs (AMD EPYC, Intel Xeon)."]}